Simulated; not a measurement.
{"formula": "Cr5Ga", "space_group": "Cmmm", "property": "magnetic ground state among collinear orders", "method": {"name": "r²SCAN", "program": "dft", "known_error": "On insulators without a U in our tests, it told rightly whether a magnet has a net moment or is an antiferromagnet in 124 of 135, missed measured ordered moments by 0.4 μB on average, and gave an order to 9 of 22 that really have none. Its competing phases and elements may have used any of our builds. Put on one zero, their energies agreed within 0.13 meV per atom in nine of ten, but about one magnetic run in fifty ended in another state."}, "notes": ["The moments are spins alone, and a site's is that within a sphere whose radius is about 0.4 of its atom's shortest bond.", "A label such as Cr1 counts that element's sites, in the structure's order.", "r²SCAN puts the magnetic metals Cr, Fe and Co too low in energy beside many of their compounds, so one that has been made can seem unstable, most of all where that element is among its competing phases."], "caution": "Some of these results are doubtful; see the notes after them.", "structure": {"cell": {"a": 4.211, "b": 8.909, "c": 4.22}, "sites": [["Cr", "2a", 0, 0, 0], ["Cr", "4i", 0, 0.3292, 0], ["Cr", "4j", 0, 0.1739, 0.5], ["Ga", "2c", 0.5, 0, 0.5]], "relaxed_in": "r²SCAN", "starting_structure": "a calculated one from the Alexandria database"}, "values": {"magnetic_order": "antiferromagnetic", "kind_of_order_is_decided_in_this_method": true, "net_moment_μB_per_formula_unit": 0.0, "site_moments_μB": {"Cr1": [2.68, -2.68], "Cr2": [2.5, -2.5], "Cr3": [2.42, -2.42]}, "list_of_orders": [{"order": "the ground state's order (spins opposed in all of the Cr3–Cr3 pairs at 2.50 Å, all of the Cr2–Cr3 pairs at 2.52 Å and all of the Cr1–Cr2 pairs at 2.60 Å)", "energy_meV_per_magnetic_atom": -450}, {"order": "spins opposed in all of the Cr1–Cr2 pairs at 2.60 Å (2.2 μB on only 3/5 of the Cr)", "energy_meV_per_magnetic_atom": 0}, {"order": "spins opposed in all of the Cr3–Cr3 pairs at 2.50 Å, none of the Cr2–Cr3 pairs at 2.52 Å and half of the Cr1–Cr2 pairs at 2.60 Å", "energy_meV_per_magnetic_atom": 48}]}, "ground_state": {"method": "r²SCAN", "program": "dft", "energy_above_hull_meV_per_atom": 5}, "notes_on_the_results": {"notes": ["By their coarse meshes of k-points, the list's energies can be several meV off.", "Spins are opposed in all of the Cr3–Cr3 pairs at 2.50 Å and in all of the Cr2–Cr3 pairs at 2.52 Å. The spins form alternating (101) layers, 1.5 Å apart.", "This is the lowest state found from 43 collinear starts. The list's distances and energies, per Cr, are from rougher runs with fewer k-points, on one structure close to the final one. With the two compared states relaxed and with the full k-points, this state lies 331 meV per Cr below the state that parallel spins led to. Some spins of a parallel start turned over by themselves, so there is no relaxed parallel state to compare with.", "Calculated moments can open a gap as narrow as this crystal's in one that is really a metal, as r²SCAN's do in TaSe₂, though a real gap may also be wider."]}}